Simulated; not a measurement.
{"formula": "HfP2O7", "space_group": "Pa-3", "property": "lattice thermal conductivity", "of": {"temperature_K": 300}, "method": {"name": "harmonic phonons by finite displacements in r²SCAN", "program": "Our DFT code for the forces and phonopy 4.13 for the interpolation, with our own scripts for the force constants and sums", "known_error": "In our tests of r²SCAN, 11 of 136 crystals with a measured structure had an imaginary mode, and in 7 crystals whose lowest mode was at 20i to 73i cm⁻¹, VASP's lay within 9 cm⁻¹ of it."}, "notes": ["The values leave out spin–orbit coupling.", "The remaining notes are on the crystal's structure and ground state.", "The gap in r²SCAN is typically 20 to 30% too narrow, by our tests."], "caution": "Some of these results are doubtful; see the notes after them.", "structure": {"cell": {"a": 8.427}, "sites": [["Hf", "4a", 0, 0, 0], ["P", "8c", 0.3922, 0.3922, 0.3922], ["O", "4b", 0.5, 0.5, 0.5], ["O", "24d", 0.0572, 0.7228, 0.4205]], "relaxed_in": "r²SCAN", "starting_structure": "a calculated one from the Materials Cloud three-dimensional crystals database, as copied in the data set Massive Atomic Diversity"}, "values": {"conductivity_W_per_m_K": null}, "ground_state": {"method": "r²SCAN", "program": "our DFT code", "energy_above_hull_meV_per_atom": 18, "magnetic_order": "none"}, "notes_on_the_results": {"notes": ["No conductivity was calculated, since the Boltzmann equation needs every phonon to be real.", "There are imaginary modes at 4 of the 4 wavevectors that were calculated. The lowest calculated mode is 84i cm⁻¹ at R. It has 94% of its kinetic energy on O. O moves furthest. So the crystal would distort at 0 K, unless zero-point motion prevents it. Heat can make such a structure stable, which harmonic phonons can't show.", "The remaining notes are on the crystal's structure and ground state.", "The crystal lies 18 meV per atom above another structure of this formula, one from the Materials Project in space group P2_1/c."]}, "run_times": {"this_property": ["Our DFT code, r²SCAN single point (40 atoms, 16 k-points): 24 s on 4 vCPUs (AMD EPYC).", "Our DFT code, r²SCAN single point, 47 runs: from 14 s (40 atoms, 16 k-points) to 54 s (80 atoms, 8 k-points) on 16 vCPUs, summing to 21 min.", "Our DFT code, r²SCAN DFPT permittivity and Born charges with their ground state (40 atoms, 3×3×3 k-mesh, further k-points of its own for the field's response): 35 s on 16 vCPUs (AMD EPYC).", "phonopy, phonon spectrum and thermal properties from given force constants (40 atoms): 6 s on 4 vCPUs (AMD EPYC).", "phonopy, phonon density of states from given force constants (40 atoms): 3 s on 4 vCPUs (AMD EPYC).", "Together these used 5.8 vCPU-hours."]}}